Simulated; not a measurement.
{"formula": "Fe5Ni2", "space_group": "I4/mmm", "property": "magnetocrystalline anisotropy and orbital moments", "method": {"name": "r²SCAN with spin–orbit coupling, in the projected form, by second variation, summed by tetrahedra", "program": "dft", "known_error": "On 20 ferromagnetic metals in our tests, given their measured structures and orders, it had the measured easy direction for 16 and the anisotropy constant within a factor of two for 10, but another order can reverse its sign. r²SCAN has no unique form for spins that can tilt. On 60 random magnets with small cells, in the DFT code but with smearing, older PAW data and coarser k-meshes, the spin–orbit part in its multicollinear form, which we trust less, differed from the projected form's by a median of 21%, and had the other sign for 6. In the projected form, second variation came within 10% of self-consistent runs for 56 of the 58 of those that had both."}, "notes": ["These values belong to the calculated collinear order, which may well not be the real one, and another order would have others.", "The anisotropy is for 0 K, and includes the dipolar energy. We haven't tested the orbital moments against measurements.", "An element's sites are numbered as they come in the structure.", "The remaining notes are on the crystal's structure and ground state.", "r²SCAN puts the magnetic metals Cr, Fe and Co too low in energy beside many of their compounds, so one that has been made can seem unstable, most of all where that element is among its competing phases.", "r²SCAN can give a metal moments that are too large, or that the real one lacks, and can choose the wrong order."], "caution": "The crystal's structure or ground state is in some doubt; see the notes after the results.", "structure": {"cell": {"a": 2.844, "c": 19.848}, "sites": [["Fe", "2a", 0, 0, 0], ["Fe", "4e", 0, 0, 0.146], ["Fe", "4e", 0, 0, 0.428], ["Ni", "4e", 0, 0, 0.2872]], "relaxed_in": "r²SCAN", "starting_structure": "a calculated one from the Alexandria database"}, "values": {"anisotropy_constant_MJ_per_m3": -0.14, "anisotropy_energy_meV_per_magnetic_atom": -0.0099, "easy_plane_at_right_angles_to": "c", "direction_is_clear_of_the_k_point_error": true, "field_that_turns_it_out_of_the_plane_T": 0.16, "spin_magnetisation_T": 2.2, "orbital_moments_μB": {"spins along c": {"Fe1": 0.048, "Fe2": 0.046, "Fe3": 0.049, "Ni": 0.07}, "spins along a": {"Fe1": 0.046, "Fe2": 0.043, "Fe3": 0.048, "Ni": 0.057}}}, "ground_state": {"method": "r²SCAN", "program": "dft", "energy_above_hull_meV_per_atom": 46, "magnetic_order": "ferromagnetic", "kind_of_order_is_decided_in_this_method": false}, "notes_on_the_results": {"notes": ["Spin–orbit coupling is added to the collinear state by second variation. In r²SCAN the spin moments within atomic spheres are Fe1 2.75, Fe2 2.97, Fe3 2.77, Ni 0.85 μB. The magnetic atoms are taken to be those of Fe1, Fe2, Fe3 and Ni.", "The spins lie in the plane at right angles to c. Along c they cost 0.0099 meV per magnetic atom more, so K = −0.138 MJ/m³, to within about 0.053 from the k-points and how they are summed.", "In meV per magnetic atom, the energy along a less that along c is made of +0.0106 from spin–orbit coupling in second variation with smearing, −0.0076 from removing the smearing and −0.0128 from the dipolar fields between the atoms (without a sample's shape). Half the change in each element's spin–orbit energy is Fe +0.0247, Ni −0.0136. That splits what two elements cause together equally between them, and would add up to the first part if second order were exact. The shares leave out what removing the smearing adds, so they are at best a rough guide to which element causes the anisotropy.", "Orbital moments are means over a site's atoms, projected on orthogonalised (Löwdin) atomic orbitals, in second variation, and positive where parallel to the atom's spin.", "As a magnet it has no easy axis, and so no magnetic hardness.", "The dipolar part is summed over the spin density of the run without spin–orbit coupling. It leaves out each atom's field on itself, taking an atom to be all the points that lie nearest to it. With touching spheres as the atoms, it would be −0.0127 meV per magnetic atom, in place of −0.0128.", "In its projected form, r²SCAN sees the spin density only along the direction that is being tested, so a tilt of the spins away from that direction has no exchange field.", "The finest k-mesh has 5,400 points. The directions' energies are summed on it by tetrahedra, which have no smearing but converge more slowly with the k-mesh. The density, the spin and orbital moments and the elements' shares have a Gaussian smearing of 0.1 eV. The PAW data and the cutoff, of 561 eV, are the defaults of the DFT code.", "The remaining notes are on the crystal's structure and ground state.", "The magnetic order is undecided, since the lowest states are too close to rank with confidence."]}, "run_times": {"this_property": ["r²SCAN single point (7 atoms, 675 k-points, spin-polarised): 14 s on 4 vCPUs (Intel Xeon).", "NumPy and SciPy, dipolar sum over the spin density: 2 s on 4 vCPUs (Intel Xeon).", "r²SCAN single point with force-theorem magnetic anisotropy, continued from the converged state (7 atoms, 675 k-points, 5,400-point k-mesh for the non-self-consistent bands, spin-polarised): 2.2 min on 4 vCPUs (Intel Xeon).", "Together these used 9.9 vCPU-minutes."]}}